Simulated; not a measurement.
{"formula": "Pd9CuAu2", "space_group": "P4/mmm", "property": "Mössbauer parameters", "of": {"nucleus": "197Au"}, "method": {"name": "r²SCAN", "program": "dft", "known_error": "In our tests on ten salts, and no alloy, its splittings missed the measured ones by 0.4 mm/s on average, and by as much where they were small."}, "notes": ["The parameters are for atoms at rest. They are calculated with harder PAW data than usual. Velocities are for the γ ray of 77.3 keV. The splitting has the sign of eQVzz, for the ground level's tabulated quadrupole moment Q of +547 mb (Stone, IAEA, INDC(NDS)-0833, 2021).", "The hyperfine field rests on the calculated magnetic order, leaves out its orbital and dipolar parts, which can be as large, and isn't given as a value. It has hardly been tested at this nucleus, and may be several times off.", "Spin–orbit coupling is left out, which can move the gradients at and beside Au. In our tests it moved some heavy elements' by next to nothing, and Bi's in Bi₂Se₃ by over half.", "The gradients are those of the magnetic state, whose order, uneven filling of the orbitals or slight distortion can give a site a gradient or an asymmetry that the structure's symmetry forbids."], "caution": "The crystal's structure or ground state is in some doubt; see the notes after the results.", "structure": {"cell": {"a": 3.93, "c": 11.722}, "sites": [["Pd", "1a", 0, 0, 0], ["Pd", "2e", 0, 0.5, 0.5], ["Pd", "2g", 0, 0, 0.3281], ["Pd", "4i", 0, 0.5, 0.1572], ["Cu", "1c", 0.5, 0.5, 0], ["Au", "2h", 0.5, 0.5, 0.329]], "relaxed_in": "r²SCAN", "starting_structure": "a calculated one from the Alexandria database"}, "values": {"sites": {"Au": {"isomer_shift_mm_per_s": null, "contact_hyperfine_field_T": null}}}, "ground_state": {"method": "r²SCAN", "program": "dft", "energy_above_hull_meV_per_atom": 1, "magnetic_order": "ferromagnetic", "kind_of_order_is_decided_in_this_method": false}, "notes_on_the_results": {"notes": ["At Au the isomer shift comes out as +1.01 mm/s.", "At Au the calculation gives a quadrupole splitting of +0.01 mm/s, from Vzz = +0.125 along c and η = 0 (a coarser mesh of k-points changes it by 0.02 mm/s), with Vzz in 10²¹ V/m². The mesh changes the quadrupole splitting by more than its size, so it isn't given as a value.", "At Au the calculation gives a contact hyperfine field of −0.3 T, counted as positive along the crystal's net spin moment.", "By Löwdin's projections, Au's d orbitals hold 9.72 electrons, and dxy + dx²−y² − (dxz + dyz)/2 − dz² is 0.00, with z along the axis of Vzz. These counts move charge from anions to cations, so they compare only between sites with like neighbours, and to about 0.03 electron. A positive imbalance makes Vzz more positive, but uneven p orbitals, which aren't counted, often outweigh it.", "The isomer shift is against a source in Pt, from the density at the nucleus by a straight line that is fitted to the measured shifts of 12 sites. It misses those by nearly a fifth of their range, so the shift isn't given as a value.", "The remaining notes are on the crystal's structure and ground state.", "DFT often gives a metal weak moments that the real one lacks, so this one's may not be real."]}, "run_times": {"this_property": ["r²SCAN single point with electric field gradients, 2 runs (12 atoms, spin-polarised, 800 eV cutoff): 93 s (486 k-points) and 2.1 min (1,014 k-points) on 16 vCPUs (AMD EPYC).", "r²SCAN single point (12 atoms, 486 k-points, spin-polarised): 49 s on 16 vCPUs (AMD EPYC).", "Together these used 72 vCPU-minutes."]}}